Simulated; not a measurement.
{"property": "formation energy and charge levels of a defect in a 2D semiconductor or insulator", "host": "monolayer WSSe (Janus 2H)", "formula": "WSSe", "defect": "a vacancy on a site of W beside a vacancy on a site of S", "symbol": "v_W–v_S", "series": ["Atoms on a site of W, beside a vacancy on a site of S, in monolayer WSSe, with what is put in changing", "Monolayers with a vacancy on the site of a cation beside a vacancy on the site of an anion, with the host changing"], "method": "Plane-wave PAW DFT in our DFT code, on a free-standing monolayer that repeats only in its plane, with no symmetry and no vibrations. r²SCAN+rVV10 made 91 rough relaxations in a cell of 48 sites at one k-point, from different sites, remade bonds, random moves and net spins, and from the lowest neutral shapes among 120 relaxations in a learned potential. The search had no starts from the learned potential PET-MAD. In 3,051 other cases its starts gave a neutral form over 0.1 eV (4% of a typical gap) below the other first starts' in 1.0%, and such a form of another defect in 2.4%. That test covered only neutral states. r²SCAN+rVV10 relaxed the lowest few at each charge in the main cell of 108 sites at Γ, and HSE06, which has no dispersion here, relaxed the lowest few of those, and each charge's shape at the next. r²SCAN+rVV10 also tried HSE06's lowest. rev-vdW-DF2 relaxed only r²SCAN+rVV10's lowest, or failing that HSE06's. Each of these three functionals has its own lattice, which is held. Forces were brought under 0.025 eV/Å. The charges from −2 to +2 were tried. The screened hybrid is a single point on HSE06's structure. It is r²SCAN with a share of exact exchange that follows the sheet's calculated screening, from 7% at short range to 100% at long range. Spin–orbit coupling is only in the values that name it, which are single points with any moment along the normal. Each listed charge's lowest state in the main cell was tested by our DFT code's search for lower electronic states. A charged cell is corrected to a lone defect by our own form of the dielectric-slab correction (after Komsa and others, Phys. Rev. X 4, 031044), with r²SCAN+rVV10's static polarisabilities and the far atoms' potentials. The large cell has 243 sites.", "lab_check_and_known_error": "This kind missed its lab check for levels, sites and ionisation energies, and passed it for the type of doping. The levels were measured by tunnelling in Mo and W dichalcogenides on substrates, while these sheets are free, and are themselves uncertain by 0.1 to 0.35 eV. With spin–orbit shifts added, HSE06's one-electron levels missed 21 measured depths by 0.30 eV on average (14% of the gap, against a mark of 10%), mostly by being shallower, and ordered 87% of clearly different pairs rightly. Its charge transition levels missed 12 by 0.29 eV (15%), the screened hybrid's by 0.27 (14%), and both ordered only 55% rightly. HSE06 had the measured type of doping in 24 of 26 cases, and the site, shape or spin in 10 of 14, some of them measured on thicker crystals, and two hosts' ionisation energies missed by 3% on average. Before doubtful measurements were set aside those were 25 of 29, 10 of 15 and, for three hosts, 6%. No formation energy was checked against a measurement. In r²SCAN+rVV10, and mostly in Mo and W dichalcogenides, a cell about twice as large moved formation energies and levels by 0.02 eV on average (under 1% of the mean energy or gap), though a shallow carrier's can move by 0.2. In that functional VASP repeated 49 formation energies to 0.02 eV on average (0.7% of their mean size), and 99 levels to under 0.01 eV (0.3% of the gap). In 59 cases from across this kind, a search with three times the starts found an HSE06 state that was over 0.1 eV lower (4% of a typical gap) at 10 of 195 charges, by up to 0.85 eV, though at none in a Mo or W dichalcogenide.", "definitions": "A defect counts as named while its guests stay near their sites and no other atom leaves its own by most of a bond. Other defects of the same atoms, such as swaps, weren't searched in full. Charge transition levels are thermodynamic, between the lowest shapes and spins found at each charge, and include the weakly screened energy of charging a sheet in vacuum. Of the band gaps, only the screened hybrid's and G₀W₀'s have that energy too, so a level just beyond another method's edge (a negative depth) can be inside a free sheet's gap. The screened hybrid's depths can be a few tenths of an eV too large, as its gap is mostly wider than G₀W₀'s and lacks spin–orbit coupling. A substrate or a dielectric would narrow the gap, and make donors and acceptors shallower. A carrier spreads over the cell if its mean weight on the outer half of the atoms is over 60% of that on all. A charge that is only such a carrier isn't counted, and a method that doesn't hold a charge has no value for its levels. A defect that is positive at mid-gap acts as a donor, and one that is negative as an acceptor, while a neutral one may still be a deep trap. There two charges are given where a level lies within 0.1 eV, and a neutral defect's spread carrier counts as given up. The screening length is 2π times the in-plane polarisability. One-electron levels are Kohn–Sham eigenvalues above that method's valence band, aligned by the far atoms with no charge correction. They're among the ten bands on either side of the last filled one, less those that spread over the cell. Without spin or spin–orbit coupling each holds two electrons. HSE06's solid reservoirs have r²SCAN+rVV10's cells, which are scaled to its own minimum unless they hold layers, chains or molecules. In a limit that is rich in one of the host's elements, the monolayer sets the other's, and no further compound is considered. A method in which the monolayer is unstable against its elements has no such limits. Heights count from the bent sheet, and nearest atoms are in Å from the defect's middle, with z along the normal. Moments are Hirshfeld's. A small v is a vacancy.", "notes": ["v_W–v_S(-2) fits the model of its charge poorly, so its correction is less sure.", "In HSE06 the level to the charge +2 lies well inside the valence band, and isn't listed."], "host_values": {"vacuum": "Energies count from the mean of the two faces' vacuum levels. In HSE06 that of the S face, at positive z, lies 0.74 eV above the Se face's.", "lattice_constants_Å": {"HSE06": [3.222], "r²SCAN+rVV10": [3.234], "rev-vdW-DF2": [3.238]}, "bonds_in_HSE06_Å": {"W–S": [2.41], "W–Se": [2.52]}, "band_gap_eV": {"HSE06": 2.24, "screened hybrid": 2.76, "r²SCAN+rVV10": 1.85, "rev-vdW-DF2": 1.74, "r²SCAN+rVV10 with spin–orbit coupling": 1.58, "G₀W₀ from r²SCAN, on HSE06's structure": 2.54}, "valence_band_from_the_vacuum_eV": {"HSE06": -5.82, "screened hybrid": -6.12, "r²SCAN+rVV10": -5.67, "rev-vdW-DF2": -5.64, "r²SCAN+rVV10 with spin–orbit coupling": -5.43}, "static_screening_length_in_r²SCAN+rVV10_Å": 41.2, "formation_energy_eV_per_formula_unit": {"HSE06": -2.31, "r²SCAN+rVV10": -2.05, "rev-vdW-DF2": -1.95}}, "formation_energy_when_neutral_eV": {"from bcc W and α-S": {"HSE06": 7.61, "r²SCAN+rVV10": 7.15, "rev-vdW-DF2": 6.85, "r²SCAN+rVV10 in the large cell": 7.18}}, "energy_to_part_it_into_its_two_neutral_defects_eV": {"HSE06": 2.3, "r²SCAN+rVV10": 2.15, "rev-vdW-DF2": 1.96}, "charge_with_the_Fermi_level_at_mid_gap": {"HSE06": "0", "screened hybrid": "0", "r²SCAN+rVV10": "0", "rev-vdW-DF2": "0"}, "charges_stable_within_the_gap": {"HSE06": [0, -1], "screened hybrid": [0, -1, -2]}, "charge_transition_levels": [{"transition": "(+1/0)", "caution": "Some of these results are doubtful; see the notes after them.", "from_the_vacuum_eV": {"HSE06": -6.21, "screened hybrid": -6.2, "r²SCAN+rVV10": -6.15, "rev-vdW-DF2": -6.16, "r²SCAN+rVV10 with spin–orbit coupling": -6.14, "r²SCAN+rVV10 in the large cell": -6.18}, "above_the_valence_band_eV": {"HSE06": -0.39, "screened hybrid": -0.08, "r²SCAN+rVV10": -0.48, "rev-vdW-DF2": -0.52, "r²SCAN+rVV10 with spin–orbit coupling": -0.72, "r²SCAN+rVV10 in the large cell": -0.52}, "below_the_conduction_band_eV": {"HSE06": 2.63, "screened hybrid": 2.84, "r²SCAN+rVV10": 2.33, "rev-vdW-DF2": 2.26, "r²SCAN+rVV10 with spin–orbit coupling": 2.29, "r²SCAN+rVV10 in the large cell": 2.37}, "notes_on_the_results": {"caution": ["At the charge +1 the same atoms were 0.4 eV lower as another defect, in HSE06, which isn't counted."]}}, {"transition": "(0/-1)", "caution": "Some of these results are doubtful; see the notes after them.", "from_the_vacuum_eV": {"HSE06": -4.57, "screened hybrid": -4.58, "r²SCAN+rVV10": -4.58, "rev-vdW-DF2": -4.61, "r²SCAN+rVV10 with spin–orbit coupling": -4.55, "r²SCAN+rVV10 in the large cell": -4.59}, "above_the_valence_band_eV": {"HSE06": 1.25, "screened hybrid": 1.54, "r²SCAN+rVV10": 1.09, "rev-vdW-DF2": 1.03, "r²SCAN+rVV10 with spin–orbit coupling": 0.87, "r²SCAN+rVV10 in the large cell": 1.08}, "below_the_conduction_band_eV": {"HSE06": 0.99, "screened hybrid": 1.23, "r²SCAN+rVV10": 0.76, "rev-vdW-DF2": 0.72, "r²SCAN+rVV10 with spin–orbit coupling": 0.71, "r²SCAN+rVV10 in the large cell": 0.77}, "notes_on_the_results": {"caution": ["At the charge -1 the same atoms were 0.5 eV lower as another defect, in r²SCAN+rVV10's rough search, which isn't counted."]}}, {"transition": "(-1/-2)", "caution": "Some of these results are doubtful; see the notes after them.", "from_the_vacuum_eV": {"HSE06": -3.57, "screened hybrid": -3.59, "r²SCAN+rVV10": -3.61, "rev-vdW-DF2": -3.72, "r²SCAN+rVV10 with spin–orbit coupling": -3.6, "r²SCAN+rVV10 in the large cell": -3.62}, "above_the_valence_band_eV": {"HSE06": 2.24, "screened hybrid": 2.53, "r²SCAN+rVV10": 2.06, "rev-vdW-DF2": 1.92, "r²SCAN+rVV10 with spin–orbit coupling": 1.83, "r²SCAN+rVV10 in the large cell": 2.05}, "below_the_conduction_band_eV": {"HSE06": -0.01, "screened hybrid": 0.24, "r²SCAN+rVV10": -0.21, "rev-vdW-DF2": -0.18, "r²SCAN+rVV10 with spin–orbit coupling": -0.25, "r²SCAN+rVV10 in the large cell": -0.2}, "notes_on_the_results": {"caution": ["At the charge -1 the same atoms were 0.5 eV lower as another defect, in r²SCAN+rVV10's rough search, which isn't counted. At the charge -2 the same atoms were 0.2 eV lower as another defect, in r²SCAN+rVV10's rough search, which isn't counted."]}}], "agreement_of_the_methods": "HSE06, r²SCAN+rVV10 and rev-vdW-DF2 agree on the sign of the formation energy from the elements, and span 0.76 eV, or 10% of the largest. HSE06, screened hybrid, r²SCAN+rVV10 and rev-vdW-DF2 agree on its charge at mid-gap. From the vacuum, the 4 functionals' (+1/0) levels span 0.06 eV, or 3% of HSE06's gap. From the vacuum, the 4 functionals' (0/-1) levels span 0.04 eV, or 2% of HSE06's gap. From the vacuum, the 4 functionals' (-1/-2) levels span 0.15 eV, or 7% of HSE06's gap.", "states": [{"charge": 1, "method": "HSE06", "net_spin_μB": 1, "structure": "A site of W is empty, and around it S–S is 3.31 Å, against 3.22 Å in the perfect sheet, S–Se is 3.17 and 3.22 Å, against 3.22 Å in the perfect sheet and Se–Se is 3.01, 3.19 and 3.35 Å, against 3.22 Å in the perfect sheet. A site of S is empty, and around it W–W is 3.24 Å, against 3.22 Å in the perfect sheet. The two sites are 2.41 Å apart.", "largest_moments_μB": ["W 0.37", "W 0.35"], "one_electron_levels_in_the_gap_eV": {"HSE06": ["0.09: up, filled, 57% on Se, 24% on S, 18% on W", "0.73: up, empty, 60% on W, 20% on S, 19% on Se", "1.07: up, empty, 57% on W, 25% on Se, 18% on S", "1.58 (×2): up, empty, 62% on W, 22% on Se, 16% on S", "0.11: down, filled, 56% on Se, 24% on S, 20% on W", "0.75: down, empty, 63% on W, 21% on S, 16% on Se", "0.97: down, empty, 60% on W, 21% on S, 20% on Se", "1.14: down, empty, 58% on W, 23% on Se, 20% on S", "1.73: down, empty, 59% on W, 25% on Se, 16% on S", "2.00: down, empty, 70% on W, 15% on S, 15% on Se"], "r²SCAN+rVV10 with spin–orbit coupling": ["0.19: empty", "0.27: empty", "0.41: empty", "0.53: empty", "0.58: empty", "0.95: empty", "1.03: empty", "1.13: empty", "1.33: empty"]}, "charge_correction_eV": 0.72, "nearest_atoms": ["Se -0.02 0.65 -1.08", "S 1.59 -1.85 1.47", "W -1.62 1.99 0.14", "Se -1.59 -1.89 -1.50", "W 1.62 1.99 0.08", "S -1.71 -1.85 1.67", "Se 1.75 -1.93 -1.74", "S 3.14 0.91 1.57", "S -3.16 0.96 1.67", "W 3.24 -0.99 0.02", "S 1.61 3.75 1.65", "W 1.69 -3.71 0.07", "W -1.69 -3.72 0.12", "W -3.26 -0.98 0.21", "S -1.59 3.78 1.68"], "next_states_found": [{"higher_by_eV": {"HSE06": 0.07}, "net_spin_μB": 3, "structure": "One Se lies 0.10 Å along the normal and 1.24 Å sideways from a site of W, with 2 W at 2.38 Å. From it, that site's other neighbours are 2 Se at 3.17 Å and 2 S at 3.20 Å. A site of S is empty, and around it W–W is 3.39 Å, against 3.22 Å in the perfect sheet. A site of Se is empty, and around it W–W is 3.39 Å, against 3.22 Å in the perfect sheet."}]}, {"charge": 0, "method": "HSE06", "net_spin_μB": 0, "structure": "One Se lies 0.23 Å along the normal and 1.04 Å sideways from a site of W, with 2 W at 2.40 Å. From it, that site's other neighbours are 2 S at 3.02 Å and 2 Se at 3.20 Å. A site of S is empty, and around it W–W is 2.93 Å, against 3.22 Å in the perfect sheet. A site of Se is empty, and around it W–W is 2.93 Å, against 3.22 Å in the perfect sheet.", "Bader_charges_e": ["Se -0.44"], "one_electron_levels_in_the_gap_eV": {"HSE06": ["0.16: up, filled, 60% on Se, 27% on S, 12% on W", "1.18: up, empty, 63% on W, 19% on S, 18% on Se", "1.52: up, empty, 63% on W, 21% on Se, 16% on S", "2.06: up, empty, 45% on W, 43% on Se, 12% on S", "2.10: up, empty, 73% on W, 15% on Se, 12% on S", "2.22: up, empty, 69% on W, 17% on Se, 14% on S", "0.16: down, filled, 60% on Se, 27% on S, 12% on W", "1.18: down, empty, 63% on W, 19% on S, 18% on Se", "1.52: down, empty, 63% on W, 21% on Se, 16% on S", "2.06: down, empty, 45% on W, 43% on Se, 12% on S", "2.10: down, empty, 73% on W, 15% on Se, 12% on S", "2.22: down, empty, 69% on W, 17% on Se, 14% on S"], "r²SCAN+rVV10 with spin–orbit coupling": ["0.01 (×2): filled", "0.62 (×2): empty", "0.90 (×2): empty", "1.38 (×2): empty", "1.44 (×2): empty", "1.50 (×2): empty"]}, "nearest_atoms": ["Se 0.00 -0.55 0.38", "W -1.46 1.35 0.18", "W 1.46 1.34 0.17", "Se -1.65 -2.53 -1.49", "Se 1.66 -2.54 -1.50", "S 1.77 -2.60 1.71", "S -1.77 -2.60 1.72", "Se 3.08 0.26 -1.50", "Se -3.08 0.26 -1.50", "S 3.15 0.29 1.62", "S -3.15 0.29 1.63", "Se -1.57 3.04 -1.60", "Se 1.57 3.04 -1.60", "S 1.61 3.10 1.70", "S -1.61 3.11 1.70", "W -1.73 -4.37 0.19", "W 1.74 -4.37 0.18", "W 3.28 -1.63 0.16", "W -3.28 -1.62 0.17"], "next_states_found": [{"higher_by_eV": {"HSE06": 0.5}, "net_spin_μB": 2, "structure": "One Se lies 1.15 Å sideways from a site of W, with 2 W at 2.39 Å. From it, that site's other neighbours are 2 S at 3.09 and 3.20 Å and 2 Se at 3.10 and 3.27 Å. A site of S is empty, and around it W–W is 3.32 Å, against 3.22 Å in the perfect sheet. A site of Se is empty, and around it W–W is 3.32 Å, against 3.22 Å in the perfect sheet."}, {"higher_by_eV": {"HSE06": 0.55}, "net_spin_μB": 0, "structure": "A site of W is empty, and around it S–S is 3.31 Å, against 3.22 Å in the perfect sheet, S–Se is 3.18 and 3.21 Å, against 3.22 Å in the perfect sheet and Se–Se is 3.01, 3.11 and 3.40 Å, against 3.22 Å in the perfect sheet. A site of S is empty, and around it W–W is 3.12 Å, against 3.22 Å in the perfect sheet. The two sites are 2.41 Å apart."}]}, {"charge": -1, "method": "HSE06", "net_spin_μB": 1, "structure": "One Se lies 0.22 Å along the normal and 1.07 Å sideways from a site of W, with 2 W at 2.40 Å. From it, that site's other neighbours are 2 S at 3.03 Å and 2 Se at 3.19 Å. A site of S is empty, and around it W–W is 2.86 Å, against 3.22 Å in the perfect sheet. A site of Se is empty, and around it W–W is 2.86 Å, against 3.22 Å in the perfect sheet. Of the host's atoms, these have drawn together: W–W from 3.22 to 2.86 Å.", "largest_moments_μB": ["W 0.31", "W 0.31", "W 0.09", "W 0.09"], "Bader_charges_e": ["Se -0.40"], "one_electron_levels_in_the_gap_eV": {"HSE06": ["0.34: up, filled, 60% on Se, 29% on S, 11% on W", "0.63: up, filled, 62% on W, 19% on S, 19% on Se", "1.73: up, empty, 62% on W, 22% on Se, 16% on S", "2.10 (×2): up, empty, 57% on W, 30% on Se, 12% on S", "2.23: up, empty, 62% on W, 22% on S, 17% on Se", "0.35: down, filled, 62% on Se, 27% on S, 11% on W", "1.46: down, empty, 66% on W, 17% on S, 17% on Se", "1.79: down, empty, 62% on W, 21% on Se, 16% on S", "2.12: down, empty, 44% on Se, 44% on W, 12% on S"], "r²SCAN+rVV10 with spin–orbit coupling": ["0.18 (×2): filled", "0.44: filled", "0.86: empty", "1.11: empty", "1.15: empty", "1.44 (×2): empty", "1.49: empty"]}, "charge_correction_eV": 0.77, "nearest_atoms": ["Se 0.00 -0.53 0.37", "W -1.43 1.39 0.18", "W 1.43 1.39 0.18", "Se -1.63 -2.53 -1.49", "Se 1.64 -2.53 -1.50", "S 1.76 -2.60 1.70", "S -1.76 -2.60 1.71", "Se 3.04 0.25 -1.48", "Se -3.04 0.25 -1.48", "S 3.11 0.27 1.61", "S -3.11 0.27 1.62", "Se 1.56 3.06 -1.61", "Se -1.56 3.06 -1.61", "W -1.67 -4.40 0.17", "W 1.67 -4.40 0.17", "W -3.27 -1.67 0.17", "W 3.27 -1.68 0.16", "S 1.60 3.13 1.71", "S -1.60 3.13 1.71"], "next_states_found": [{"higher_by_eV": {"HSE06": 0.43}, "net_spin_μB": 1, "structure": "A site of W is empty, and around it S–S is 3.34 Å, against 3.22 Å in the perfect sheet, S–Se is 3.20 Å, against 3.22 Å in the perfect sheet and Se–Se is 3.05 (×2) and 3.44 Å, against 3.22 Å in the perfect sheet. A site of S is empty, and around it W–W is 3.21 Å, against 3.22 Å in the perfect sheet. The two sites are 2.41 Å apart."}, {"higher_by_eV": {"HSE06": 0.57}, "net_spin_μB": 3, "structure": "One Se lies 1.18 Å sideways from a site of W, with 2 W at 2.39 Å. From it, that site's other neighbours are 2 S at 3.17 Å and 2 Se at 3.20 Å. A site of S is empty, and around it W–W is 3.24 Å, against 3.22 Å in the perfect sheet. A site of Se is empty, and around it W–W is 3.24 Å, against 3.22 Å in the perfect sheet."}]}, {"charge": -2, "method": "HSE06", "net_spin_μB": 0, "structure": "One Se lies 0.19 Å along the normal and 1.08 Å sideways from a site of W, with 2 W at 2.40 Å. From it, that site's other neighbours are 2 S at 3.01 Å and 2 Se at 3.15 Å. A site of S is empty, and around it W–W is 2.82 Å, against 3.22 Å in the perfect sheet. A site of Se is empty, and around it W–W is 2.82 Å, against 3.22 Å in the perfect sheet. Of the host's atoms, these have drawn together: W–W from 3.22 to 2.82 Å.", "Bader_charges_e": ["Se -0.35"], "one_electron_levels_in_the_gap_eV": {"HSE06": ["0.01: filled, 61% on W, 22% on Se, 17% on S", "0.52: filled, 60% on Se, 29% on S, 11% on W", "0.92: filled, 66% on W, 17% on S, 17% on Se", "1.91: empty, 62% on W, 22% on Se, 16% on S", "2.17: empty, 45% on Se, 43% on W, 12% on S"], "r²SCAN+rVV10 with spin–orbit coupling": ["0.33 (×2): filled", "0.69 (×2): filled", "1.29 (×2): empty", "1.50 (×2): empty"]}, "charge_correction_eV": 3.06, "nearest_atoms": ["Se 0.00 -0.52 0.33", "W -1.41 1.41 0.17", "W 1.41 1.41 0.17", "Se 1.61 -2.52 -1.49", "Se -1.61 -2.53 -1.49", "S 1.73 -2.59 1.68", "S -1.73 -2.59 1.68", "Se -3.02 0.24 -1.47", "Se 3.02 0.24 -1.47", "S -3.08 0.26 1.60", "S 3.08 0.26 1.60", "Se 1.56 3.07 -1.61", "Se -1.56 3.07 -1.62", "W 1.61 -4.43 0.16", "W -1.61 -4.43 0.16", "W 3.26 -1.71 0.16", "W -3.26 -1.71 0.16", "S 1.59 3.15 1.72", "S -1.59 3.15 1.72"], "next_states_found": [{"higher_by_eV": {"HSE06": 0.28}, "net_spin_μB": 0, "structure": "A site of W is empty, and around it S–S is 3.35 Å, against 3.22 Å in the perfect sheet, S–Se is 3.18 Å, against 3.22 Å in the perfect sheet and Se–Se is 3.04 (×2) and 3.46 Å, against 3.22 Å in the perfect sheet. A site of S is empty, and around it W–W is 3.30 Å, against 3.22 Å in the perfect sheet. The two sites are 2.41 Å apart."}, {"higher_by_eV": {"HSE06": 0.37}, "net_spin_μB": 2, "structure": "A site of W is empty, and around it S–S is 3.28 Å, against 3.22 Å in the perfect sheet, S–Se is 3.20 Å, against 3.22 Å in the perfect sheet and Se–Se is 3.07 (×2) and 3.40 Å, against 3.22 Å in the perfect sheet. A site of S is empty, and around it W–W is 3.12 Å, against 3.22 Å in the perfect sheet. The two sites are 2.41 Å apart."}]}], "lowest_neutral_shapes_of_the_search": [{"method": "r²SCAN+rVV10, roughly, in the small cell", "above_the_lowest_eV": 0.0, "net_spin_μB": 2, "structure": "One Se lies 0.10 Å along the normal and 1.14 Å sideways from a site of W, with 2 W at 2.40 Å. From it, that site's other neighbours are 2 S at 3.03 and 3.15 Å and 2 Se at 3.09 and 3.29 Å. A site of S is empty, and around it W–W is 3.34 Å, against 3.23 Å in the perfect sheet. A site of Se is empty, and around it W–W is 3.34 Å, against 3.23 Å in the perfect sheet."}, {"method": "r²SCAN+rVV10, roughly, in the small cell", "above_the_lowest_eV": 0.06, "net_spin_μB": 0, "structure": "A site of W is empty, and around it S–S is 3.28 Å, against 3.23 Å in the perfect sheet, S–Se is 3.19 and 3.23 Å, against 3.23 Å in the perfect sheet and Se–Se is 3.00, 3.11 and 3.39 Å, against 3.23 Å in the perfect sheet. A site of S is empty, and around it W–W is 3.20 Å, against 3.23 Å in the perfect sheet. The two sites are 2.41 Å apart."}, {"method": "r²SCAN+rVV10, roughly, in the small cell", "above_the_lowest_eV": 1.27, "net_spin_μB": 0, "structure": "One S lies 1.29 Å from the sheet's middle plane, bridging two atoms, with 2 W at 2.43 and 2.47 Å. A site of W is empty, and around it S–Se is 3.23 Å, against 3.23 Å in the perfect sheet and Se–Se is 2.96, 3.22 and 3.32 Å, against 3.23 Å in the perfect sheet. A site of S is empty, and around it W–W is 3.27 Å, against 3.23 Å in the perfect sheet. A site of S is empty, and around it W–W is 3.29 Å, against 3.23 Å in the perfect sheet."}], "run_times": ["r²SCAN+rVV10 single point in our DFT code (48 atoms): 16 s on 4 vCPUs (AMD EPYC).", "r²SCAN+rVV10 rough relaxations of the search, up to eight in turn, in our DFT code, 22 runs (46 atoms): 51 to 1,816 s each on 4 vCPUs (AMD EPYC 9755).", "relaxations with a learned potential, and not DFT (46 atoms): 13 s on one shared H100.", "r²SCAN+rVV10 single point in our DFT code, 7 runs (106 to 108 atoms): 33 to 170 s each on 16 vCPUs (AMD EPYC, AMD EPYC 9755).", "r²SCAN+rVV10 relaxation in our DFT code, 19 runs (106 atoms): 117 to 546 s each on 16 vCPUs (AMD EPYC 9755, Intel Xeon Platinum 8488C).", "HSE06 single point in our DFT code (108 atoms): 14 s on one H200.", "HSE06 relaxation in our DFT code, 20 runs (106 atoms): 13 to 35 s each on one H100.", "r²SCAN+rVV10 search for a lower electronic state in our DFT code, 8 runs (106 atoms): 388 to 2,127 s each on 16 vCPUs (AMD EPYC 9755).", "HSE06 search for a lower electronic state in our DFT code, 7 runs (106 atoms): 36 to 47 s each on one H100.", "screened hybrid single point in our DFT code (108 atoms): 34 s on one H200.", "screened hybrid single point with a search for a lower electronic state in our DFT code, 5 runs (106 atoms): 46 to 130 s each on one H100.", "rev-vdW-DF2 single point in our DFT code (108 atoms): 26 s on 16 vCPUs (AMD EPYC).", "rev-vdW-DF2 relaxation with a search for a lower electronic state in our DFT code, 5 runs (106 atoms): 115 to 417 s each on 16 vCPUs (AMD EPYC 9755).", "r²SCAN+rVV10 spin–orbit single point in our DFT code (108 atoms): 15 s on one H200.", "r²SCAN+rVV10 spin–orbit single point with a search for a lower electronic state in our DFT code, 5 runs (106 atoms): 19 to 56 s each on one H100.", "r²SCAN+rVV10 single point in our DFT code (243 atoms): 15 s on one H200.", "r²SCAN+rVV10 relaxation in our DFT code, 5 runs (241 atoms): 20 to 35 s each on one H100."]}